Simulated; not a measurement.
{"formula": "HfTi3Mn8", "space_group": "P3m1", "property": "magnetic moments under pressure", "method": {"name": "r²SCAN, from cells of slightly less and more volume with the shape and atoms relaxed, at 0 K", "program": "dft", "known_error": "In our tests of r²SCAN on three strongly magnetic metals, the net moment's fall with pressure was within 12% of the measured one in two of them, but three times too small in YFe₂, and in 29 crystals whose d ln m/d ln V was 1 or more, another meta-GGA found no magnetic order in half, and typically differed by a factor of two in the rest."}, "notes": ["r²SCAN can give V, Cr or Mn moments that are too large, or that the real metal lacks, and may then make it far too soft. In one test, on ten metals in which a third or more of the atoms were of those elements and had at least 1 μB, three bulk moduli were 24 to 43% below the measured ones, and the rest within 18%.", "The values leave out spin–orbit coupling.", "The remaining notes are on the crystal's structure and ground state.", "r²SCAN can give a metal moments that are too large, or that the real one lacks, and can choose the wrong order."], "caution": "The crystal's structure or ground state is in some doubt; see the notes after the results.", "values": {"log_moment_slope_with_log_volume": 1.71, "hydrostatic_bulk_modulus_GPa": 88.1}, "structure": {"cell": {"a": 5.033, "c": 8.006}, "sites": [["Hf", "1a", 0, 0, 0], ["Ti", "1a", 0, 0, 0.3674], ["Ti", "1b", "1/3", "2/3", 0.5013], ["Ti", "1b", "1/3", "2/3", 0.8566], ["Mn", "1c", "2/3", "1/3", 0.4321], ["Mn", "1c", "2/3", "1/3", 0.9306], ["Mn", "3d", 0.4944, 0.5056, 0.1854], ["Mn", "3d", 0.8383, 0.1617, 0.6783]], "relaxed_in": "r²SCAN", "starting_structure": "a guess, made by putting other elements into another crystal's structure, and relaxing or resizing it with learned potentials"}, "ground_state": {"method": "r²SCAN", "program": "dft", "energy_above_hull_meV_per_atom": 0, "magnetic_order": "antiferromagnetic"}, "notes_on_the_results": {"notes": ["With 2% less and more volume (steps of 0.02 in ln V), and the shape and atoms relaxed, in the same magnetic order, the pressure changes by +1.83 and −1.69 GPa, which is a bulk modulus of 88.1 GPa. Each 1% of volume changes a by 0.34% and c by 0.32%.", "The integral of the spin density's size, which is 2.30 μB per atom, changes by −3.50% when squeezed and by +3.34% when stretched, so d ln m/d ln V is 1.71.", "The remaining notes are on the crystal's structure and ground state.", "A non-collinear magnetic order, of which none was calculated, is likely to be lower.", "In its magnetic order, a distortion strains the crystal by up to 1.5% and shifts atoms by up to 0.10 Å, which is averaged out in the structure that is given."]}, "run_times": {"this_property": ["r²SCAN relaxation in a fixed cell, 7 runs (24 atoms, 240 k-points, spin-polarised): from 3.5 min (1 step) to 7.4 min (4 steps) on 16 vCPUs, summing to 44 min."]}}